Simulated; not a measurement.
{"formula": "Sc2ZnAl", "space_group": "Fm-3m", "property": "relaxed structure and formation energy", "method": {"name": "r²SCAN", "program": "dft", "known_error": "On alloys and other crystals with few anions or none in our tests, it missed measured formation enthalpies by 0.05 eV per atom and volumes by 1.5% on average. Its competing phases and elements may have used one too. Put on one zero, their energies agreed within 0.13 meV per atom in nine of ten, but about one magnetic run in fifty ended in another state."}, "notes": ["A learned potential took the relaxation's first steps, and DFT finished it. No distortion of lower symmetry was looked for, except any that an order of spins or orbitals brings, so the crystal may be unstable against one.", "The hull is built from a list of measured and predicted phases of these elements, in the same method. Most of those were relaxed by a learned potential and then loosely by DFT, which in a few left the potential's cell as it was.", "In our tests the cohesive energies of 22 transition metals missed by 0.4 eV per atom on average, and a compound carries its elements' errors in proportion.", "The states at the Fermi level are averaged over about 0.1 eV.", "The formation energy is relative to hcp Sc (ferromagnetic in r²SCAN, unlike the real metal; the moments lower that metal by about 40 meV per Sc atom), hcp Zn and fcc Al.", "Our list of phases has no other structure of this formula, so none was compared.", "The relaxed crystal is itself among the listed phases, one from the Materials Project."], "values": {"formation_energy_eV_per_atom": -0.446, "energy_above_hull_meV_per_atom": 0, "cohesive_energy_eV_per_atom": 3.73, "band_gap_eV": 0.0, "states_at_fermi_level_per_eV_per_atom": 0.6, "unenhanced_sommerfeld_coefficient_mJ_per_K2_per_mol_of_atoms": 1.41, "density_g_per_cm3": 4.0, "volume_Å3_per_atom": 18.94, "magnetic_order": "none", "dimensions_of_bonding": 3, "is_polar": false, "nearest_neighbours_Å": {"Sc–Al": 2.91, "Sc–Zn": 2.91}, "neighbours": {"Sc": "4 Al at 2.91 Å, 4 Zn at 2.91 Å and 6 Sc at 3.36 Å", "Zn": "8 Sc at 2.91 Å [cube]", "Al": "8 Sc at 2.91 Å [cube]"}, "shortest_distances_of_other_pairs_Å": {"Zn–Al": 3.36}, "lowest_mixture_of_other_formulas": [{"formula": "Sc4Zn3Al", "space_group": "R-3m", "share_of_atoms": 0.571, "formation_energy_eV_per_atom": -0.428, "structure_is_from": "Alexandria"}, {"formula": "Sc6ZnAl5", "space_group": "Cmmm", "share_of_atoms": 0.429, "formation_energy_eV_per_atom": -0.469, "structure_is_from": "Alexandria"}], "energy_above_that_mixture_meV_per_atom": 0}, "structure": {"cell": {"a": 6.717}, "sites": [["Sc", "8c", 0.25, 0.25, 0.25], ["Zn", "4a", 0, 0, 0], ["Al", "4b", 0.5, 0.5, 0.5]], "relaxed_in": "r²SCAN", "before_relaxation": {"source": "a calculated one from the Materials Project", "space_group": "Fm-3m", "cell": {"a": 6.724}, "sites": [["Sc", "8c", 0.25, 0.25, 0.25], ["Zn", "4a", 0, 0, 0], ["Al", "4b", 0.5, 0.5, 0.5]]}}, "notes_on_the_results": {"notes": ["No lower state came from starting with parallel or opposed spins."]}, "run_times": {"relaxation_and_ground_state": ["The learned potential PET-MAD, first guess at the structure, which DFT may not use (4 atoms): 8 s on 4 vCPUs (AMD EPYC).", "r²SCAN single point, 11 runs: from 5 s (4 atoms, 432 k-points, spin-polarised, light settings) to 11 s (8 atoms, 256 k-points, spin-polarised, light settings) on 4 vCPUs (AMD EPYC), summing to 82 s.", "r²SCAN relaxation, 2 runs (4 atoms, 4 steps): 8 s (8×8×8 k-mesh) and 11 s (14×14×14 k-mesh) on 4 vCPUs (AMD EPYC).", "r²SCAN single point with band energies (4 atoms, 9×9×9 k-mesh, bands at 108 k-points): 8 s on 4 vCPUs (AMD EPYC).", "Together these used 7.8 vCPU-minutes."]}}